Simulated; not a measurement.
{"formula": "Ag2AuAlF6", "space_group": "C2/m", "property": "infrared spectrum", "method": {"name": "r²SCAN, from the harmonic vibrations at Γ and the Born charges", "program": "dft", "known_error": "In our tests of r²SCAN on 200 measured infrared and Raman lines of 41 crystals, half of the frequencies were within 1.6% and nine in ten within 7%, soft ones worst, but no intensity was compared with a measurement."}, "notes": ["By symmetry, the optical modes are 6Ag + 6Bg, seen in Raman spectra alone; and 6Au + 9Bu, seen in infrared spectra alone.", "Only a few kinds of bond are examined in naming a mode's motion, so it may also stretch others.", "The lines are at their harmonic, transverse frequencies. Stability away from Γ wasn't calculated. Intensities are areas, averaged over directions and for a mole of the formula as it's written. A relative one has the largest as 100, and is null where symmetry forbids the line. Brackets give the direction of the field that is absorbed. Only the main shares of the kinetic energy are given.", "The values leave out spin–orbit coupling.", "The remaining notes are on the crystal's structure and ground state.", "r²SCAN puts Cu's and Ag's filled d levels too high, so such a compound's gap is typically 1 to 2 eV too narrow, and can close."], "structure": {"cell": {"a": 6.937, "b": 8.334, "c": 5.043, "beta": 111.84}, "sites": [["Ag", "4g", 0, 0.1757, 0], ["Au", "2c", 0, 0, 0.5], ["Al", "2d", 0, 0.5, 0.5], ["F", "4i", 0.3141, 0, 0.6873], ["F", "8j", 0.149, 0.3477, 0.7383]], "relaxed_in": "r²SCAN", "starting_structure": "a calculated one from the Alexandria database"}, "values": {"infrared_active_lines": 15, "strongest_line_cm-1": 601, "its_intensity_km_per_mol": 538, "total_intensity_km_per_mol": 2568, "highest_polar_longitudinal_frequency_cm-1": 667, "lines": [{"frequency_cm-1": 56, "symmetry": "Bg", "relative_intensity": null, "raman_active": true, "kinetic_energy": "Ag 76%, F 24%"}, {"frequency_cm-1": 70, "symmetry": "Bg", "relative_intensity": null, "raman_active": true, "kinetic_energy": "F 94%", "motion": "turns AlF₆ groups"}, {"frequency_cm-1": 76, "symmetry": "Au (∥ b)", "relative_intensity": 3, "raman_active": false, "kinetic_energy": "Ag 55%, Au 40%"}, {"frequency_cm-1": 87, "symmetry": "Bu (⊥ b)", "relative_intensity": 1, "raman_active": false, "kinetic_energy": "Au 43%, Ag 38%, F 16%"}, {"frequency_cm-1": 96, "symmetry": "Ag", "relative_intensity": null, "raman_active": true, "kinetic_energy": "Ag 96%"}, {"frequency_cm-1": 114, "symmetry": "Au (∥ b)", "relative_intensity": 14, "raman_active": false, "kinetic_energy": "F 64%, Au 22%", "motion": "shifts AlF₆ groups"}, {"frequency_cm-1": 116, "symmetry": "Bu (⊥ b)", "relative_intensity": 0, "raman_active": false, "kinetic_energy": "Au 62%, Ag 30%"}, {"frequency_cm-1": 120, "symmetry": "Bg", "relative_intensity": null, "raman_active": true, "kinetic_energy": "Ag 76%, F 24%"}, {"frequency_cm-1": 125, "symmetry": "Bu (⊥ b)", "relative_intensity": 19, "raman_active": false, "kinetic_energy": "F 53%, Ag 35%", "motion": "shifts AlF₆ groups"}, {"frequency_cm-1": 175, "symmetry": "Bg", "relative_intensity": null, "raman_active": true, "kinetic_energy": "F 60%, Ag 40%"}, {"frequency_cm-1": 184, "symmetry": "Ag", "relative_intensity": null, "raman_active": true, "kinetic_energy": "F 97%", "motion": "turns AlF₆ groups"}, {"frequency_cm-1": 207, "symmetry": "Au (∥ b)", "relative_intensity": 1, "raman_active": false, "kinetic_energy": "F 97%", "motion": "bends AlF₆ groups"}, {"frequency_cm-1": 247, "symmetry": "Bu (⊥ b)", "relative_intensity": 21, "raman_active": false, "kinetic_energy": "F 71%"}, {"frequency_cm-1": 258, "symmetry": "Au (∥ b)", "relative_intensity": 6, "raman_active": false, "kinetic_energy": "F 95%", "motion": "bends AlF₆ groups"}, {"frequency_cm-1": 295, "symmetry": "Bg", "relative_intensity": null, "raman_active": true, "kinetic_energy": "F 98%", "motion": "bends AlF₆ groups"}, {"frequency_cm-1": 298, "symmetry": "Bu (⊥ b)", "relative_intensity": 25, "raman_active": false, "kinetic_energy": "F 73%, Al 20%", "motion": "bends AlF₆ groups"}, {"frequency_cm-1": 318, "symmetry": "Ag", "relative_intensity": null, "raman_active": true, "kinetic_energy": "F 100%", "motion": "bends AlF₆ groups"}, {"frequency_cm-1": 331, "symmetry": "Ag", "relative_intensity": null, "raman_active": true, "kinetic_energy": "F 100%", "motion": "bends AlF₆ groups"}, {"frequency_cm-1": 371, "symmetry": "Au (∥ b)", "relative_intensity": 28, "raman_active": false, "kinetic_energy": "F 77%, Al 23%", "motion": "bends AlF₆ groups"}, {"frequency_cm-1": 372, "symmetry": "Bu (⊥ b)", "relative_intensity": 44, "raman_active": false, "kinetic_energy": "F 74%, Al 25%", "motion": "bends AlF₆ groups"}, {"frequency_cm-1": 426, "symmetry": "Bg", "relative_intensity": null, "raman_active": true, "kinetic_energy": "F 99%", "motion": "stretches Al–F antisymmetrically"}, {"frequency_cm-1": 434, "symmetry": "Ag", "relative_intensity": null, "raman_active": true, "kinetic_energy": "F 100%", "motion": "stretches Au–F"}, {"frequency_cm-1": 454, "symmetry": "Bu (⊥ b)", "relative_intensity": 63, "raman_active": false, "kinetic_energy": "Al 60%, F 35%", "motion": "stretches Al–F antisymmetrically"}, {"frequency_cm-1": 525, "symmetry": "Bu (⊥ b)", "relative_intensity": 72, "raman_active": false, "kinetic_energy": "F 89%", "motion": "stretches Au–F"}, {"frequency_cm-1": 569, "symmetry": "Ag", "relative_intensity": null, "raman_active": true, "kinetic_energy": "F 100%", "motion": "stretches Al–F symmetrically"}, {"frequency_cm-1": 590, "symmetry": "Au (∥ b)", "relative_intensity": 80, "raman_active": false, "kinetic_energy": "Al 59%, F 41%", "motion": "stretches Al–F antisymmetrically"}, {"frequency_cm-1": 601, "symmetry": "Bu (⊥ b)", "relative_intensity": 100, "raman_active": false, "kinetic_energy": "Al 58%, F 42%", "motion": "stretches Al–F antisymmetrically"}]}, "ground_state": {"method": "r²SCAN", "program": "dft", "energy_above_hull_meV_per_atom": 47, "magnetic_order": "none"}, "notes_on_the_results": {"notes": ["The Born charges, as means over directions and each element's atoms, are 1.37 for Ag, 1.03 for Au, 3.11 for Al and −1.15 for F. A line's dipole needn't follow from the mean Born charges, since their principal values run from 1.17 to 1.69 for Ag, from 0.27 to 2.07 for Au and from −1.78 to −0.61 for F."]}, "run_times": {"this_property": ["r²SCAN DFPT Γ-point phonons, permittivity and Born charges with their ground state (10 atoms, 120 k-points, further k-points of its own for the field's response): 37 s on 16 vCPUs (AMD EPYC)."]}}